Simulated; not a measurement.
{"formula": "PbTiSiO5", "space_group": "C2/c", "property": "spin–orbit splittings at the band edges", "method": {"name": "r²SCAN with spin–orbit coupling", "program": "dft", "known_error": "In our tests on 11 semiconductors with no atom heavier than tellurium, r²SCAN's split-off energies were typically 5% under the measured ones (in Carrier and Wei, arXiv:cond-mat/0403409), while its gaps are usually too narrow, and its spin splittings have had only one test against measurement (Sakano et al., arXiv:1205.3005)."}, "notes": ["The bands, and so the gap, were made self-consistent with spin–orbit coupling, with no atom moved.", "The crystal has an inversion, which with time reversal keeps every level twofold, so no band's spins are split.", "Coordinates of k are in the reciprocal axes of the conventional cell.", "The remaining notes are on the crystal's structure and ground state.", "The gap in r²SCAN is typically 20 to 30% too narrow, by our tests."], "structure": {"cell": {"a": 6.776, "b": 8.976, "c": 7.178, "beta": 114.37}, "sites": [["Pb", "4e", 0, 0.326, 0.25], ["Ti", "4a", 0, 0, 0], ["Si", "4e", 0, 0.685, 0.25], ["O", "4e", 0, 0.0608, 0.25], ["O", "8f", 0.0889, 0.2082, 0.6137], ["O", "8f", 0.194, 0.4237, 0.9019]], "relaxed_in": "r²SCAN", "starting_structure": "a calculated one from the Alexandria database"}, "values": {"r²SCAN_gap_without_the_coupling_eV": 2.3, "r²SCAN_gap_with_the_coupling_eV": 2.28, "valence_top_at": "Γ", "conduction_bottom_at": "zone-boundary point k = (0.5, 0.5, 0)", "valence_spin_splitting_meV": 0, "valence_spin_splitting_coefficient_α_eV_Å": 0, "conduction_spin_splitting_meV": 0, "conduction_spin_splitting_coefficient_α_eV_Å": 0}, "ground_state": {"method": "r²SCAN", "program": "dft", "energy_above_hull_meV_per_atom": 20, "magnetic_order": "none"}, "notes_on_the_results": {"notes": ["Without the coupling, the conduction edge at the zone-boundary point k = (0.5, 0.5, 0) has three levels within 230 meV. With it, the second pair of levels there lies 149 meV higher than the first, and the third 233 meV higher. The closest fit to one threefold level has a split-off energy of 35 meV. That doesn't count as a value, since unrelated levels can fit so small an energy by chance.", "Without the coupling, the valence edge isn't a threefold level that lies clear of the other bands, so it gets no split-off energy."]}, "run_times": {"this_property": ["r²SCAN+SOC single point with band energies (16 atoms, 48 k-points, with a search for the band edges over many further k-points): 11 s on 16 vCPUs (AMD EPYC)."]}}